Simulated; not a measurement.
{"formula": "PaS3", "space_group": "P2_1/m", "property": "spin–orbit splittings at the band edges", "method": {"name": "r²SCAN with spin–orbit coupling", "program": "dft", "known_error": "In our tests on 11 semiconductors with no atom heavier than tellurium, r²SCAN's split-off energies were typically 5% under the measured ones (in Carrier and Wei, arXiv:cond-mat/0403409), while its gaps are usually too narrow, and its spin splittings have had only one test against measurement (Sakano et al., arXiv:1205.3005)."}, "notes": ["The bands, and so the gap, were made self-consistent with spin–orbit coupling, with no atom moved.", "The crystal has an inversion, which with time reversal keeps every level twofold, so no band's spins are split.", "Coordinates of k are in the reciprocal axes of the conventional cell.", "The remaining notes are on the crystal's structure and ground state.", "Few compounds of Pa have been made, so a missing competing phase is likelier than usual.", "The gap in r²SCAN+rVV10 is typically 20 to 30% too narrow, by our tests."], "structure": {"cell": {"a": 9.519, "b": 3.891, "c": 10.166, "beta": 104.17}, "sites": [["Pa", "2e", 0.0596, 0.25, 0.3197], ["Pa", "2e", 0.3699, 0.25, 0.8159], ["S", "2e", 0.113, 0.25, 0.6054], ["S", "2e", 0.4291, 0.25, 0.1025], ["S", "2e", 0.5973, 0.25, 0.3771], ["S", "2e", 0.7258, 0.25, 0.5806], ["S", "2e", 0.7975, 0.25, 0.1242], ["S", "2e", 0.9011, 0.25, 0.839]], "relaxed_in": "r²SCAN+rVV10", "starting_structure": "a guess, made by putting other elements into another crystal's structure, and relaxing or resizing it with learned potentials"}, "values": {"r²SCAN_gap_without_the_coupling_eV": 1.15, "r²SCAN_gap_with_the_coupling_eV": 1.05, "valence_top_at": "near k = (0, 0.25, 0)", "conduction_bottom_at": "near k = (0, 0.38, 0)", "valence_spin_splitting_meV": 0, "valence_spin_splitting_coefficient_α_eV_Å": 0, "conduction_spin_splitting_meV": 0, "conduction_spin_splitting_coefficient_α_eV_Å": 0}, "ground_state": {"method": "r²SCAN+rVV10", "program": "dft", "energy_above_hull_meV_per_atom": 0, "magnetic_order": "none"}, "notes_on_the_results": {"notes": ["Without the coupling, neither edge is a threefold level that lies clear of the other bands, so no split-off energy is given."]}, "run_times": {"this_property": ["r²SCAN single point (16 atoms, 24 k-points): 19 s on 4 vCPUs (Intel Xeon).", "r²SCAN single point (16 atoms, 100 k-points): 16 s on 16 vCPUs (Intel Xeon).", "r²SCAN single point with band energies, 2 runs (16 atoms, 24 k-points): 10 s (bands at 37 k-points) and 14 s (bands at 73 k-points) on 16 vCPUs (Intel Xeon).", "r²SCAN single point with band energies, 2 runs (16 atoms, 24 k-points): 28 s (bands at 15 k-points) and 30 s (bands at 23 k-points) on 4 vCPUs (Intel Xeon).", "r²SCAN+SOC single point with band energies (16 atoms, 24 k-points, with a search for the band edges over many further k-points): 27 s on 16 vCPUs (Intel Xeon).", "Together these used 23 vCPU-minutes."]}}